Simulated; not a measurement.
{"formula": "DyIr3B2", "space_group": "P6/mmm", "property": "optical response and colour of a metal", "method": {"name": "r²SCAN", "program": "our DFT code", "known_error": "In our tests on 21 metals, its reflectance near 633 nm missed the measured one by 4 percentage points in the median, but by 19 to 28 in copper, TiN and AuAl₂, and in an earlier test by 38 in VN."}, "notes": ["The spectrum is that of independent particles, without local fields or spin–orbit coupling. The free electrons' damping isn't calculated, but taken as 0.1 eV. The transitions between bands are smeared by 0.1 eV, and their lifetimes, which would smooth peaks and dips, are left out.", "A reflectance is a flat surface's at normal incidence, and the colour is that of its mirror reflection in daylight. They and ε are means over polarisations. The film is free-standing and has that mean ε, and the sunlight is AM1.5G. The sphere is far smaller than the wavelength, and a value for a range is a mean over photon energy. The dip is the lowest clear local minimum from 390 to 750 nm, and its place is only rough.", "The 4f electrons of Dy are held in the core, so every transition from or to them is missing.", "The lowest plasmon is taken as the first energy at which ε₁ rises through zero with an ε₂ under 2, or under 5 if that zero is sharp. The strongest peak of energy loss can lie far higher. Over 8 eV ε₁ often grazes zero, so the plasmon can be many eV wide, and another zero could have counted. Its energy hasn't been tested against measurement.", "The remaining notes are on the crystal's structure and ground state.", "Dy is calculated as trivalent, with its 4f electrons held in the core, so their moment and levels are left out. Its PAW file is pslibrary's, regenerated with an added f projector that was set by agreement with VASP.", "The ground state's values with spin–orbit coupling are our DFT code's without it, plus the changes that VASP finds in r²SCAN, since our DFT code can't add it with our PAW files that hold 4f electrons in the core."], "structure": {"cell": {"a": 5.44, "c": 3.119}, "sites": [["Dy", "1a", 0, 0, 0], ["Ir", "3g", 0.5, 0, 0.5], ["B", "2c", "1/3", "2/3", 0]], "relaxed_in": "r²SCAN", "starting_structure": "a calculated one from the Materials Project"}, "values": {"unscreened_plasma_energy_of_free_electrons_eV": 4.4, "least_unscreened_plasma_energy_over_polarisations_eV": 3.36, "polarisation_of_plasmon_and_onset": "along c", "lowest_plasmon_eV": 21.81, "interband_onset_eV": null, "reflectance_percent": {"450 nm": 46, "550 nm": 58, "633 nm": 54, "650 nm": 53}, "permittivity_at_633_nm": {"ε1": 8.9, "ε2": 17}, "dip_in_reflectance": {"wavelength_nm": 690, "reflectance_percent": 51}, "interband_ε2": {"0.5 eV": 53, "0.75 eV": 42, "1 eV": 24, "1.25 eV": 21, "1.5 eV": 19, "2 eV": 18, "3 eV": 19, "5 eV": 10}, "colour_CIELAB": {"L*": 80, "a*": -3, "b*": 9, "C*": 10}, "sunlight_absorbed_by_an_opaque_piece_percent": 44, "daylight_through_a_10_nm_film_percent": 22, "width_of_hyperbolic_range_eV": 0.0, "absorption_of_a_small_sphere_in_water_um2_per_um3": {"400 to 700 nm": 14, "700 to 1350 nm": 4.8}, "mean_interband_ε2_from_800_to_2500_nm": 30}, "ground_state": {"method": "r²SCAN", "program": "our DFT code", "energy_above_hull_meV_per_atom": 5, "magnetic_order_without_4f_moments": "none"}, "notes_on_the_results": {"notes": ["The free electrons' plasma energy is 4.40 eV (3.4 across c and 5.9 along c). The plasmon is given for light polarised along c, where the crystal conducts best. That polarisation's ε₁ first rises through zero at 2.85 eV, but with an ε₂ of 7.0 that is too damped to count as a plasmon. The lowest zero that is sharp, or has little loss, is the plasmon at 21.81 eV.", "Up to 8 eV, the mean ε₂ of the transitions between bands has local peaks of 23 at 2.2 eV and 10 at 5.0 eV. For light polarised along c, the ε₂ of the transitions between bands is already over 1 at 0.3 eV, the lowest energy that is looked at, so no onset is given. A clear window, in which it stays under 1 just above the plasmon, is looked for only where the plasmon lies under 5 eV.", "At 633 nm, by axis, ε is 19 + 17i across c and −11 + 17i along c. Depending on the polarisation, it reflects 48% across c and 66% along c, a contrast of 19 points by the unrounded values.", "The absorption of a small sphere of it in water has no strong, clear peak between 0.5 and 5 eV, but rises to 41 μm² per μm³ by 5 eV. The sphere's plasmon needs ε₁ near −3.5 and a small ε₂.", "From 0.51 eV to 2.85 eV, ε₁ is negative for one polarisation and positive for another, and that is the widest of several such stretches. But to count as hyperbolic it has to be larger in size than ε₂ in both, and no such range is 0.05 eV wide. Within that stretch it comes nearest at 2.07 eV, where ε is 19 + 25i across c and −11 + 14i along c."]}, "run_times": {"this_property": ["Our DFT code, r²SCAN single point with independent-particle optics (6 atoms, 896 k-points, 46 empty bands): 14 min on 4 vCPUs (AMD EPYC)."]}}